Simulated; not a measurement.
{"formula": "Ga(IO3)3", "space_group": "P6_3", "property": "point defect", "of": {"defect": "Zn on Ga's site"}, "method": {"name": "HSE06 supercell at one k-point, with the atoms held where r²SCAN left them after a search in PBEsol, and corrected for its size", "program": "VASP 6.6.1, with our DFT code for the band gap and the permittivities, and pydefect 0.10.1 for the correction", "known_error": "Only two deep acceptors' levels were checked, which were 0.06 and 0.13 eV deeper than measured; it binds localised holes less deeply than our study in r²SCAN, by up to 2 eV in the widest gaps."}, "notes": ["Charges from +3 to −1 were calculated, in a supercell of 78 atoms whose images lie 10.6 Å apart. There, at one mean-value k-point, away from Γ, VASP relaxed 16 defect structures with PBEsol, and then, with r²SCAN, the best at each charge that the defect held. A relaxation stops, often at its first step in the second functional, once it is predicted to gain under 4 meV more in the first or 8 meV in the second, and that gain is counted. One that runs out of steps may have up to 50 meV left. The size correction (after Kumagai and Oba) uses a static permittivity of 6.7 to 8.8 by axis.", "This Zn has no valence electron left to give once the defect's charge is −1, so at +1 and +3 the further holes are on the host's atoms. Only the nearest neighbours are listed, so longer bonds may be left out.", "The remaining notes are on the crystal's structure and ground state.", "The gap in r²SCAN is typically 20 to 30% too narrow, by our tests."], "caution": "Some of these results are doubtful; see the notes after them.", "structure": {"cell": {"a": 9.128, "c": 5.308}, "sites": [["Ga", "2b", "1/3", "2/3", 0], ["I", "6c", 0.0226, 0.3364, 0.642], ["O", "6c", 0.0482, 0.2207, 0.8928], ["O", "6c", 0.127, 0.5498, 0.7894], ["O", "6c", 0.1915, 0.7128, 0.2283]], "relaxed_in": "r²SCAN", "starting_structure": "a measured one from the Crystallography Open Database"}, "values": {"host_band_gap_eV": 4.91, "stable_charges": [3, 1, -1], "further_charges_may_be_stable": true, "transition_levels": [{"charges": "+3/+1", "above_valence_band_eV": 0.61, "below_conduction_band_eV": 4.3}, {"charges": "+1/-1", "above_valence_band_eV": 0.97, "below_conduction_band_eV": 3.93}]}, "ground_state": {"method": "r²SCAN", "program": "our DFT code", "energy_above_hull_meV_per_atom": 0, "magnetic_order": "none"}, "notes_on_the_results": {"notes": ["VASP then ran HSE06 on six of the defect's structures and on the perfect cell, with the atoms held. Those are the states that were stable in r²SCAN or might become so, and the hybrid hasn't tested any other charge. The valence-band top is the perfect cell's highest level, moved by r²SCAN's step from its k-point to the true top, and the gap of 4.9 eV is HSE06's by our DFT code. These values leave out spin–orbit coupling, which narrows the ground state's gap by 0.06 eV.", "As the Fermi level rises through the gap, the defect's charge goes from +3 to +1, then −1. (+3/+1) lies 0.61 eV above the valence-band top and 4.30 eV below the conduction-band bottom. It takes more than one electron at once, but there the charge +2 lies 0.00 eV higher, so near that a negative U isn't shown. (+1/−1) lies 0.97 eV above the valence-band top and 3.93 eV below the conduction-band bottom. It takes more than one electron at once (negative U), and there the charge 0 lies 0.17 eV higher.", "Counting from the valence-band top, the study from r²SCAN's energies, in the same gap, has (+3/+2) at 0.47 eV; (+2/0) unsettled at 0.69 eV; (0/−1) at 1.27 eV. That study's energy at a charge of 0 isn't plain r²SCAN's, whose self-interaction tends to spread a carrier. The trapped hole's energy is taken from its orbital, as calculated in the same structure without that carrier.", "At a charge of −1, it has 6 O at 2.06 to 2.08 Å, where Ga had 6 O at 1.97 Å. At a charge of +1, it has 5 O at 1.98 to 2.09 Å, where Ga had 6 O at 1.97 Å (of which 1 O is now 2.65 Å away), and lies 0.5 Å off the site, and one O atom has moved 1.7 Å off its site, and two O have formed a bond of 1.44 Å. At a charge of +3, it has 5 O at 1.99 to 2.23 Å, where Ga had 6 O at 1.97 Å (of which 1 O is now 3.01 Å away), and lies 0.3 Å off the site, and one O atom has moved 2.2 Å off its site, and two O have formed a bond of 1.45 Å.", "At a charge of 0, HSE06 leaves a force of 1.4 eV/Å, net of any in the perfect cell, on an atom of a localised state that misses being stable by 0.17 eV, so that state might gain up to some tenths of an eV by relaxing. With self-interaction taken out, the study in r²SCAN traps a hole 1.27 eV from the valence-band top, at a charge of 0. Methods can differ by half an eV or more on such a carrier, even on one structure.", "In the study in r²SCAN, the last hole at a charge of +3 is bound hardly more deeply, if at all, than one that traps itself in the perfect crystal, which gains 0.68 eV with its self-interaction avoided. So it may belong or pass to the host, and that charge may not be stable. HSE06 often makes so wide a gap too narrow, by a few tenths of an eV or, in the widest, by over 2 eV, so levels may lie further from one edge or both than is given, and one just inside the true gap may be missed."]}, "run_times": {"this_property": ["Our DFT code, r²SCAN single point (26 atoms, 45 k-points): 16 s on 4 vCPUs (AMD EPYC).", "Our DFT code, HSE06 single point with band energies (26 atoms, 16 k-points, bands at 2 k-points): 63 s on 16 vCPUs (AMD EPYC).", "Our DFT code, r²SCAN single point with band energies (26 atoms, 96 k-points, bands at 4 k-points): 23 s on 4 vCPUs (AMD EPYC).", "Our DFT code, r²SCAN DFPT Γ-point phonons, permittivity and Born charges with their ground state (26 atoms, 45 k-points, further k-points of its own for the field's response): 76 s on 16 vCPUs (AMD EPYC).", "pydefect, finite-size charge corrections, 31 runs: 2 to 5 s each on 4 vCPUs, summing to 80 s.", "Its runs, timed or not, include those on the perfect crystal, and the semilocal search for the defect's structures."]}}